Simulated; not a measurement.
{"formula": "Mn2CoGe", "space_group": "Imm2", "property": "shifts of the vibrations at Γ with pressure", "method": {"name": "harmonic modes at Γ, from force constants by displacements in r²SCAN, in cells with 2% less and more volume, with the shape and atoms relaxed, in the same magnetic order", "program": "The DFT code, with our own scripts for the modes and their slopes", "known_error": "In our only test on a metal, Sb, the slope was nearly twice the measured one, while in 14 insulators without moments, half of 62 measured slopes, all under 10 cm⁻¹ per GPa, were met within 0.4."}, "notes": ["A Grüneisen parameter is −d ln ν/d ln V, and a slope is that times the frequency over the bulk modulus, both at zero pressure and 0 K.", "In our tests, two codes' Grüneisen parameters differed by up to 0.15 for lines above 170 cm⁻¹, and mostly by up to 0.4 for those from 90 to 150, and none under 90 was compared. For a line near 90 cm⁻¹ that pressure softens fast, they were −5.9 and −4.4.", "The k-points can move a metal's low modes far: in our tests a denser mesh raised one by half in one metal, and made a large imaginary one real in another.", "The remaining notes are on the crystal's structure and ground state.", "r²SCAN puts the magnetic metals Cr, Fe and Co too low in energy beside many of their compounds, so one that has been made can seem unstable, most of all where that element is among its competing phases.", "r²SCAN can give a metal moments that are too large, or that the real one lacks, and can choose the wrong order.", "r²SCAN's large moments on Mn made several metals' volumes over 5% too large in our tests."], "caution": "Some of these results are doubtful; see the notes after them.", "structure": {"cell": {"a": 3.331, "b": 3.972, "c": 7.922}, "sites": [["Mn", "2a", 0, 0, 0], ["Mn", "2b", 0, 0.5, 0.2505], ["Co", "2a", 0, 0, 0.5023], ["Ge", "2b", 0, 0.5, 0.7566]], "relaxed_in": "r²SCAN", "starting_structure": "a calculated one from the Materials Project"}, "values": {"highest_mode_slope_cm-1_per_GPa": 4.1, "highest_mode_gruneisen_parameter": 1.73, "least_gruneisen_parameter_of_modes_from_50_cm-1": 1.42, "modes": [{"frequency_cm-1": 143, "symmetry": "B2", "allowed_in": "Raman and infrared", "gruneisen_parameter": 1.8, "slope_cm-1_per_GPa": 2.2, "kinetic_energy_and_motion": "Ge 39%, Mn 32%, Co 29%"}, {"frequency_cm-1": 166, "symmetry": "B1", "allowed_in": "Raman and infrared", "gruneisen_parameter": 1.5, "slope_cm-1_per_GPa": 2.1, "kinetic_energy_and_motion": "Co 50%, Ge 26%, Mn 24%; stretches Co–Ge"}, {"frequency_cm-1": 170, "symmetry": "A1", "allowed_in": "Raman and infrared", "gruneisen_parameter": 1.54, "slope_cm-1_per_GPa": 2.3, "kinetic_energy_and_motion": "Ge 52%, Mn 25%, Co 23%; stretches Co–Ge"}, {"frequency_cm-1": 204, "symmetry": "A1", "allowed_in": "Raman and infrared", "gruneisen_parameter": 1.42, "slope_cm-1_per_GPa": 2.5, "kinetic_energy_and_motion": "Mn 52%, Co 39%"}, {"frequency_cm-1": 213, "symmetry": "B1", "allowed_in": "Raman and infrared", "gruneisen_parameter": 1.75, "slope_cm-1_per_GPa": 3.2, "kinetic_energy_and_motion": "Mn 62%, Co 22%, Ge 16%"}, {"frequency_cm-1": 234, "symmetry": "B1", "allowed_in": "Raman and infrared", "gruneisen_parameter": 1.7, "slope_cm-1_per_GPa": 3.5, "kinetic_energy_and_motion": "Mn 68%, Ge 28%; stretches Mn–Ge"}, {"frequency_cm-1": 244, "symmetry": "B2", "allowed_in": "Raman and infrared", "gruneisen_parameter": 1.63, "slope_cm-1_per_GPa": 3.5, "kinetic_energy_and_motion": "Mn 56%, Co 43%"}, {"frequency_cm-1": 258, "symmetry": "B2", "allowed_in": "Raman and infrared", "gruneisen_parameter": 1.54, "slope_cm-1_per_GPa": 3.5, "kinetic_energy_and_motion": "Mn 66%, Ge 31%; stretches Mn–Ge"}, {"frequency_cm-1": 272, "symmetry": "A1", "allowed_in": "Raman and infrared", "gruneisen_parameter": 1.73, "slope_cm-1_per_GPa": 4.1, "kinetic_energy_and_motion": "Mn 77%"}], "bulk_modulus_GPa": 115, "percent_change_of_axes_for_1_percent_of_volume": {"a": 0.27, "b": 0.36, "c": 0.38}}, "ground_state": {"method": "r²SCAN", "program": "dft", "energy_above_hull_meV_per_atom": 92, "magnetic_order": "antiferromagnetic"}, "notes_on_the_results": {"notes": ["If it's really a metal, free electrons largely hide the infrared lines.", "A separate calculation of its harmonic spectrum, by frozen waves, found no imaginary mode at its own wavevectors.", "The remaining notes are on the crystal's structure and ground state.", "The crystal's relaxation began in space group F-43m with 4 atoms in the primitive cell, and didn't keep that symmetry.", "Against the structure on which the magnetic orders were first compared, the lowest one's relaxation strains the crystal by up to 28.0%."]}, "run_times": {"this_property": ["r²SCAN relaxation in a fixed cell, 8 runs (8 atoms, 840 k-points, spin-polarised): from 14 s (1 step) to 36 s (4 steps) on 16 vCPUs (AMD EPYC), summing to 3.2 min.", "r²SCAN finite-difference Γ-point phonons with their ground state, 3 runs (8 atoms, 840 k-points, spin-polarised): 17 to 19 min each on 16 vCPUs (AMD EPYC), summing to 55 min.", "Together these used 15 vCPU-hours."]}}